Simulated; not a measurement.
{"formula": "Sr3Ag2Sn", "space_group": "Cmmm", "property": "orbital make-up of the electronic states", "method": {"name": "r²SCAN, with Löwdin's projections of the states", "program": "our DFT code", "known_error": "In our tests on 61 crystals, our DFT code and VASP agreed within 0.05 eV on a centre and 1 point on a share nine times in ten, but another choice of orbitals often changes a share by 10 to 60% of itself, and typically moves a centre by 0.1 eV, or by 0.3 for an early metal's d and 0.7 for a metal's p."}, "notes": ["Our DFT code projects the states on free atoms' orbitals, made orthogonal by Löwdin's method, and our own script averages over energy, so counts and shares are approximate.", "A shell's centre is the mean energy of the middle 80% of its filled states, over all its element's atoms, and its marks are the means around their 10% and 90% points. Its count includes its share of the bonds, so a formally empty shell has one too.", "Energies are from the Fermi level, and states are counted down to −12 eV, or −17 for Sn 5s and Sn 5p. A shell may have gaps between its marks, so its centre is a mean and needn't be a level. Weight in a distant band can pull a mark far out, and the centre too.", "Densities of states are of both spins, and are converged to about 5%, except beside narrow peaks and in dips. Those at the Fermi level are averaged over about 0.1 eV, so beside a steep edge they take in its tail.", "The rest of the states lies in shells that aren't named, such as most elements' outer s, or in no orbital, as between the atoms. Most metals' empty p shells aren't projected on, so their neighbours' counts and shares take in part of that weight.", "The empty d shell of Sr is projected on for the shares, and not for the counts.", "The d shell of Sr is wide enough to take in part of the neighbours' states, so its weight at the Fermi level can be too high.", "These states are calculated without spin–orbit coupling, which would split Sn 5p."], "structure": {"cell": {"a": 5.608, "b": 16.81, "c": 3.927}, "sites": [["Sr", "2a", 0, 0, 0], ["Sr", "4i", 0, 0.3317, 0], ["Ag", "4j", 0, 0.167, 0.5], ["Sn", "2c", 0.5, 0, 0.5]], "relaxed_in": "r²SCAN", "starting_structure": "a calculated one from the Alexandria database"}, "values": {"filled_shells": {"Ag 4d": {"electrons_per_atom": 9.9, "centre_eV": -4.88, "lower_mark_eV": -5.0, "upper_mark_eV": -4.7}, "Sn 5s": {"electrons_per_atom": 1.8, "centre_eV": -6.98, "lower_mark_eV": -7.6, "upper_mark_eV": -4.5}, "Sn 5p": {"electrons_per_atom": 3.9, "centre_eV": -1.48, "lower_mark_eV": -3.0, "upper_mark_eV": -0.6}}, "states_at_the_fermi_level_per_eV_per_atom": 0.34, "mean_states_per_eV_per_atom_in_ranges_from_the_fermi_level": {"−1.5 to 0 eV": 0.49, "−0.3 to 0 eV": 0.35, "0 to 0.3 eV": 0.51, "0 to 1.5 eV": 0.55}, "shares_at_the_fermi_level_percent": {"Sr 4d": 51, "Sn 5p": 18, "Ag 4d": 1, "Sn 5s": 1, "the rest": 28}, "states_at_the_fermi_level_per_eV_per_atom_of_its_element": {"Sr 4d": 0.35, "Ag 4d": 0.014, "Sn 5s": 0.023, "Sn 5p": 0.37}}, "ground_state": {"method": "r²SCAN", "program": "our DFT code", "energy_above_hull_meV_per_atom": 98, "magnetic_order": "none"}, "notes_on_the_results": {"notes": ["Within 1.5 eV of the Fermi level the density of states, per eV and atom and averaged over about 0.1 eV, is highest (0.83) at −1.10 eV. It stays above half of that from −1.38 to −0.73 eV. Within 1.5 eV of the Fermi level it is lowest (0.33) at −0.10 eV."]}, "run_times": {"this_property": ["Our DFT code, r²SCAN single point with density of states, 2 runs (6 atoms, 441 k-points, 2,873-point k-mesh for the density of states): 20 to 21 s each on 16 vCPUs (AMD EPYC).", "Of these, the runs added for the analysis of the shells (methods run: r²SCAN) used 5.6 vCPU-minutes.", "Of these, the runs added for the analysis of the Fermi level (methods run: r²SCAN) used 5.3 vCPU-minutes.", "A calculation may also rest on runs that weren't added for it."]}}